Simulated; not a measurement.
{"formula": "CaMnF4", "space_group": "C2/c", "property": "relaxed structure and formation energy", "method": {"name": "r²SCAN+U (U = 1.7 eV on Mn)", "program": "dft", "known_error": "On oxides and halides with a U in our tests, it missed measured formation enthalpies by 0.03 eV per atom and volumes by 1% on average. Its competing phases and elements may have used any of our builds. Put on one zero, their energies agreed within 0.13 meV per atom in nine of ten, but about one magnetic run in fifty ended in another state."}, "notes": ["A learned potential took the relaxation's first steps, and DFT finished it. No distortion of lower symmetry was looked for, except any that an order of spins or orbitals brings, so the crystal may be unstable against one.", "The hull is built from a list of measured and predicted phases of these elements, in the same method. Most of those were relaxed by a learned potential and then loosely by DFT, which in a few left the potential's cell as it was.", "The energies of the metals with a U, and of O₂, F₂ and Cl₂, each have a shift that is fitted to measured formation enthalpies.", "In our tests on fluorides of Cr and Co, the method favoured the metal's higher valence by about 0.2 eV per metal atom, which bears on the energy above the hull.", "A label such as F1 counts that element's sites, in the structure's order.", "The formation energy is relative to fcc Ca, Mn's fitted energy and F₂'s fitted energy.", "In our tests on five chlorides and bromides, the gap in r²SCAN with a U was up to 1.5 eV too narrow. We have tested no fluoride, whose gap may be several eV too narrow.", "r²SCAN+U can choose the wrong magnetic order, or give one to a crystal that really has none."], "caution": "Some of these results are doubtful; see the notes after them.", "values": {"formation_energy_eV_per_atom": -3.594, "energy_above_hull_meV_per_atom": 12, "band_gap_eV": 4.14, "gap_is_direct": false, "least_direct_gap_eV": 4.33, "density_g_per_cm3": 3.62, "volume_Å3_per_atom": 13.06, "magnetic_order": "ferromagnetic", "kind_of_order_is_decided_in_this_method": false, "net_moment_μB_per_formula_unit": 5.0, "dimensions_of_bonding": 3, "is_polar": false, "nearest_neighbours_Å": {"Mn–F": 2.05, "Ca–F": 2.31}, "neighbours": {"Ca": "8 F (4 at 2.31, 2 at 2.34 and 2 at 2.47 Å)", "Mn": "6 F (2 at 2.05, 2 at 2.14 and 2 at 2.27 Å)", "F1": "1 Mn at 2.05 Å and 2 Ca at 2.31 Å", "F2": "2 Mn at 2.14 and 2.27 Å and 2 Ca at 2.34 and 2.47 Å"}, "shortest_distances_of_other_pairs_Å": {"Mn–Mn": 3.45, "Ca–Mn": 3.63, "Ca–Ca": 3.74}, "lowest_mixture_of_other_formulas": [{"formula": "CaF2", "space_group": "Fm-3m", "share_of_atoms": 0.5, "formation_energy_eV_per_atom": -4.259, "structure_is_from": "the Materials Project"}, {"formula": "MnF2", "space_group": "P4_2/mnm", "share_of_atoms": 0.5, "formation_energy_eV_per_atom": -2.953, "structure_is_from": "the Materials Project"}], "energy_above_that_mixture_meV_per_atom": 12}, "structure": {"cell": {"a": 7.224, "b": 10.935, "c": 5.306, "beta": 131.58}, "sites": [["Ca", "4e", 0, 0.1327, 0.25], ["Mn", "4e", 0, 0.6009, 0.25], ["F", "8f", 0.1707, 0.2797, 0.663], ["F", "8f", 0.2491, 0.4773, 0.2431]], "relaxed_in": "r²SCAN+U (U = 1.7 eV on Mn)", "before_relaxation": {"source": "a calculated one from the Alexandria database", "space_group": "C2/c", "cell": {"a": 7.314, "b": 11.126, "c": 5.374, "beta": 131.42}, "sites": [["Ca", "4e", 0, 0.1343, 0.25], ["Mn", "4e", 0, 0.5989, 0.25], ["F", "8f", 0.1683, 0.2817, 0.6594], ["F", "8f", 0.249, 0.4762, 0.2461]]}}, "notes_on_the_results": {"notes": ["Another state ties with parallel spins, which are shown by convention.", "Through its 8 F, Ca shares edges with 4 Ca and 4 Mn, and corners with 4 Mn. Through its 6 F, Mn shares edges with 4 Ca and 2 Mn, and corners with 4 Ca.", "Another structure of this formula, one from the Materials Project in space group I4/mcm, lies 12 meV per atom above the crystal.", "The relaxed crystal is itself among the listed phases, one from Alexandria.", "The magnetic order is undecided, since the lowest states are too close to rank with confidence.", "The gap depends on the order: in r²SCAN+U and on the same k-points, another state, with opposed spins and no net moment, has a gap that is 0.38 eV wider.", "Occupations of the d shells' natural orbitals, out of 1 for each spin, with U = 1.7 eV on Mn: Mn, majority 1.00 × 4, 0.99 and minority 0.07, 0.06, 0.03 × 2, 0.02.", "The band gap is indirect, from a point near k = (0.8, 0, −0.21) to Γ. Both edges of the gap belong to the majority spin. The least direct gap within one spin lies at Γ. Here k is in the reciprocal axes of the conventional cell."]}, "run_times": {"relaxation_and_ground_state": ["The learned potential PET-OMat, first guess at the structure, which DFT may not use (12 atoms): 11 s on 4 vCPUs (AMD EPYC).", "r²SCAN+U single point, 8 runs (12 atoms, spin-polarised): from 11 s (80 k-points, light settings) to 17 s (75 k-points, light settings) on 4 vCPUs (AMD EPYC), summing to 1.7 min.", "r²SCAN+U single point, 12 runs (spin-polarised): from 7 s (24 atoms, 40 k-points, light settings) to 16 s (24 atoms, 128 k-points) on 16 vCPUs (AMD EPYC), summing to 2.0 min.", "r²SCAN+U relaxation (12 atoms, 60 k-points, spin-polarised, 6 steps): 11 s on 16 vCPUs (AMD EPYC).", "r²SCAN+U single point with band energies, 2 runs (12 atoms, 256 k-points, spin-polarised): 13 s (bands at 21 k-points) and 20 s (bands at 130 k-points) on 16 vCPUs (AMD EPYC).", "Together these used 52 vCPU-minutes."]}}